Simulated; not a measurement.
{"property": "XPS core-level shifts at a defect", "host": "crystalline InGaZnO₄, with Ga and Zn ordered in rows", "formula": "InGaZnO4", "space_group": "P2/m", "defect": "Mg on a site of Zn next to Zn on a site of Ga", "symbol": "Mg_Zn–Zn_Ga(-1)", "charge": -1, "series": ["Core-level shifts of Mg in crystalline InGaZnO₄, with Ga and Zn ordered in rows", "Core-level shifts of the host's atoms around a guest on a site of Zn next to Zn on a site of Ga in crystalline InGaZnO₄, with Ga and Zn ordered in rows"], "method": "Every value is calculated by DFT, and not measured, in the plane-wave PAW program VASP 6.6.1. The cell has 168 sites, on a lattice from r²SCAN in our DFT code, with one mean-value k-point, a cutoff of 410 eV, a finer grid for the density than usual and the PAW files Ga_d_GW, In_d, Mg_GW, O and Zn. The start is the lowest state of this charge in an earlier search of many sites, shapes and spins, in r²SCAN and HSE06. Its relaxation is in the meta-GGA r²SCAN, as a closed shell. That state's bonds, charges and core levels are used to choose at most three atoms, within 5.5 Å of the defect. On that structure, r²SCAN, the screened hybrid HSE06 and the GGA PBEsol give each one's binding energy as the difference of two total energies (ΔSCF), without and with a whole core hole. Its electron leaves the cell, the valence electrons relax, and the atoms and the other core electrons are held. The hole has no spin, and there is no spin–orbit coupling. Such an energy holds a constant of the PAW file, so only its shift is given, from a reference in the same supercell. Our own code aligns each cell with the perfect one by its far atoms' core levels, and takes out the potential of a charged defect's images, as Kumagai and Oba's point charges (Phys. Rev. B 89, 195205) in the crystal's calculated static permittivity. Bader charges are from critic2, with the smooth valence density summed in the whole density's basins, so they can differ from all-electron ones. The warm-ups start from neutral atoms' density, which in a charged cell draws a harmless warning from VASP's mixer (BRMIX).", "definitions": "A positive shift is to a higher binding energy. It's that between two peaks of one sample, with one Fermi level, in the limit of few defects. A defect that moves the Fermi level also moves all the peaks together, which isn't counted. A charged defect's own potential is counted, with no screening by free carriers or by a nearby defect of the other sign. The initial-state part is from the Kohn–Sham core level in the ground state, and the screening part is the rest, which is negative where the electrons screen the hole better than at the reference. The final state is the one that an SCF with a closed shell reached, and there are no satellites, widths or intensities. Few atoms lie beside a dilute defect, so a shift doesn't show that its peak could be seen. A small v is a vacancy.", "lab_check": "This method missed its lab check, whose mark was a mean miss of 25%. On 36 shifts of a host's atom with one or two known bonds changed, r²SCAN's mean miss was 0.63 eV, or 56% of the measured shifts' mean size (59% in HSE06 and 52% in PBEsol). Of the 34 that were measured at 0.3 eV or more, it gave 33 the right sign and 1 almost no shift, but it gave the smaller shift of Si–H in silicon the wrong sign. All are lines of O, C, Si, Ge or As, so no metal's line was checked, and none was measured at a lone defect in a bulk crystal. They are of the same bond at a surface, at an interface or in a film, where its strain, screening and charge differ. Our shift was too large in 13 of the 14 where our defect was charged (mostly O–H), and too small in 15 of the 22 where it was neutral. On 6 shifts between two forms of a guest, mostly in heavily doped or implanted samples, r²SCAN's mean miss was 2.55 eV (89%), with every sign right. Most of that miss is from two shifts in SiO₂ between forms of opposite charge, which it made about 2.5 times too large.", "known_error": "In our tests in r²SCAN, a cell about twice as large moved 35 shifts at 16 charged defects by a mean 0.02 eV (1.5% of their mean size) and at most 0.08, and 12 shifts at 6 neutral ones by a mean 0.04 eV (6%) and at most 0.15, at a deep defect in silicon. A cutoff of 600 eV with harder PAW files for the light elements moved 20 shifts by a mean 0.01 eV (0.7%). Like atoms' core levels in the perfect cells differ by up to 0.04 eV, and mostly by under 0.01, so a shift of under 0.1 eV means little. Searching 61 defects again, with three times the random moves, found a lower state at 7 of their 183 stable charges (4%).", "notes": ["In our test on one pair of gas molecules, the frozen core of this PAW file for Mg made the Mg 2p shift 13% larger than all-electron ΔSCF's in PySCF."], "lines": [{"line": "Mg 2p", "atom": "Mg1", "which": "the defect's own Mg", "neighbours_in_r²SCAN": "5 O at 1.94 to 2.12 Å", "Bader_charge_in_r²SCAN_e": 1.67, "against": "the line of Mg_Zn(0) in the same crystal", "shift_eV": {"r²SCAN": -0.55, "HSE06": -0.57, "PBEsol": -0.53}, "agreement_between_methods": "The three methods agree on the sign. They span 0.04 eV, or 7% of their mean size.", "parts_in_r²SCAN_eV": {"initial_state": -0.54, "screening": -0.01}, "alignment_and_images_included_in_r²SCAN_eV": -0.32, "reference_sites_in_r²SCAN": [{"neighbours": "5 O at 1.97 to 2.21 Å", "Bader_charge_e": 1.67}]}, {"line": "Zn 2p", "atom": "Zn2", "which": "part of the defect itself, on no site of Zn's own or sharing one", "neighbours_in_r²SCAN": "5 O at 1.98 to 2.34 Å", "Bader_charge_in_r²SCAN_e": 1.32, "against": "the line of Zn in the perfect crystal", "shift_eV": {"r²SCAN": -0.53, "HSE06": -0.55, "PBEsol": -0.51}, "agreement_between_methods": "The three methods agree on the sign. They span 0.04 eV, or 8% of their mean size.", "parts_in_r²SCAN_eV": {"initial_state": -0.53, "screening": 0.0}, "alignment_and_images_included_in_r²SCAN_eV": -0.31, "reference_sites_in_r²SCAN": [{"neighbours": "5 O at 1.97 to 2.34 Å", "Bader_charge_e": 1.33}]}, {"line": "O 1s", "atom": "O3", "which": "the O whose bonds the defect changes most, or one of several such, which is on or near a site of its own, 1.9 Å from the nearest part of the defect", "neighbours_in_r²SCAN": "1 Ga at 1.85 Å, 1 Mg at 1.94 Å and 2 Zn at 1.95 to 2.34 Å", "Bader_charge_in_r²SCAN_e": -1.38, "against": "the line of O on the same kind of site in the perfect crystal", "shift_eV": {"r²SCAN": -0.96, "HSE06": -1.0, "PBEsol": -0.95}, "shift_from_the_mean_line_of_all_its_sites_eV": {"r²SCAN": -0.89, "HSE06": -0.93, "PBEsol": -0.85}, "agreement_between_methods": "The three methods agree on the sign. They span 0.05 eV, or 5% of their mean size.", "parts_in_r²SCAN_eV": {"initial_state": -1.13, "screening": 0.17}, "alignment_and_images_included_in_r²SCAN_eV": -0.31, "reference_sites_in_r²SCAN": [{"is_this_atom's": true, "share": 0.25, "neighbours": "2 Ga at 1.88 to 2.15 Å and 2 Zn at 1.97 to 1.98 Å", "Bader_charge_e": -1.3, "shift_from_the_mean_eV": 0.07}, {"share": 0.25, "neighbours": "2 Ga at 1.89 to 1.90 Å and 2 Zn at 1.99 to 2.34 Å", "Bader_charge_e": -1.3, "shift_from_the_mean_eV": 0.27}, {"share": 0.25, "neighbours": "1 Zn at 1.98 Å and 3 In at 2.15 to 2.17 Å", "Bader_charge_e": -1.28, "shift_from_the_mean_eV": -0.24}, {"share": 0.25, "neighbours": "1 Ga at 1.94 Å and 3 In at 2.21 to 2.23 Å", "Bader_charge_e": -1.3, "shift_from_the_mean_eV": -0.1}]}], "structure_in_r²SCAN": {"shape": "One Mg lies on a 5-fold site of Zn, with 5 O at 1.94 to 2.12 Å. One Zn lies on a 5-fold site of Ga, with 5 O at 1.98 to 2.34 Å. Those two atoms are 3.13 Å apart.", "largest_force_eV_per_Å": 0.02, "triplet_above_the_closed_shell_at_this_structure_and_k_point_eV": 2.59, "nearest_and_most_shifted_atoms": {"columns": "atom, x, y and z (Å from the defect's middle), Bader charge (e), and initial-state shift (eV; Ga 2p, Mg 2p, O 1s and Zn 2p) from its own site in the perfect crystal, or for one of the defect's own atoms from its reference", "rows": ["Mg1 -0.012 -0.962 -1.233 +1.67 -0.54", "Zn2 0.012 0.963 1.233 +1.32 -0.53", "O3 0.052 0.976 -1.105 -1.38 -1.13", "O4 1.717 -1.889 -1.001 -1.38 -0.71", "O5 1.691 1.935 0.835 -1.29 -0.70", "O6 -1.675 1.990 0.943 -1.30 -0.72", "O7 -1.745 -1.947 -1.100 -1.37 -0.60", "O8 0.050 -1.012 0.889 -1.34 -0.75", "O9 0.007 0.961 3.242 -1.29 -0.56", "O10 -0.041 -1.000 -3.250 -1.34 -0.56", "Ga11 1.645 1.914 -1.190 +1.93 -0.61", "Ga12 1.659 -1.889 1.210 +1.91 -0.40", "Zn13 -1.652 1.914 -1.257 +1.34 -0.54", "Zn14 -1.650 -1.894 1.286 +1.32 -0.36", "Zn15 1.644 -3.816 -1.328 +1.33 -0.25", "Zn16 3.316 0.978 1.297 +1.32 -0.38"]}, "references": {"Mg_Zn(0)": "One Mg lies on a 5-fold site of Zn, with 5 O at 1.97 to 2.21 Å."}, "primitive_cell_Å": ["6.6346 0.0248 0.0275", "-1.6479 2.8543 0.0000", "1.6985 0.9806 8.6074"], "supercell_matrix": [[-2, -3, 1], [0, 3, -1], [-1, -3, -1]], "nearest_image_Å": 13.2}, "run_times": ["r²SCAN relaxation in VASP, with core levels and a triplet's single point, 2 runs (168 atoms): 2,000 to 2,142 s each on 16 vCPUs (AMD EPYC, Intel Xeon).", "r²SCAN relaxation of the perfect cell in VASP, with core levels (168 atoms): 1,183 s on 16 vCPUs (AMD EPYC).", "r²SCAN single point in VASP, and its Bader charges in critic2, 3 runs (168 atoms): 760 to 1,073 s each on 16 vCPUs (AMD EPYC, Intel Xeon).", "r²SCAN single points without a core hole and with each, in VASP, from a semilocal warm-up, 4 runs (168 atoms): 1,094 to 6,170 s each on 16 vCPUs (AMD EPYC).", "HSE06 single point without a core hole, in VASP, from a semilocal warm-up, 3 runs (168 atoms): 2,584 to 3,777 s each on 16 vCPUs (AMD EPYC, Intel Xeon).", "HSE06 single point with a core hole, in VASP, from a semilocal warm-up, 9 runs (168 atoms): 2,384 to 3,699 s each on 16 vCPUs (AMD EPYC, Intel Xeon).", "PBEsol single points without a core hole and with each, in VASP, from a semilocal warm-up, 4 runs (168 atoms): 452 to 3,202 s each on 16 vCPUs (AMD EPYC).", "PBEsol single point without a core hole, in VASP, from a semilocal warm-up (168 atoms): 293 s on 16 vCPUs (AMD EPYC)."]}